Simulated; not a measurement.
{"formula": "Sr2RhSbO6", "space_group": "P2_1/c", "property": "point defect", "of": {"defect": "Ni on Rh's site"}, "method": {"name": "r²SCAN supercell at one k-point, searched from several starting structures in PBEsol, corrected for its size, and set against HSE06's band edges", "program": "VASP 6.6.1, with our DFT code for the band edges and the permittivity, and pydefect 0.10.1 for the correction", "known_error": "Twenty-nine levels of Ti to Cu, nearly all in tetrahedral semiconductors, were 0.2 eV from measured ones on average, but both in gaps of over 3.5 eV were 0.8 too high; formation energies were 0.5 eV off for Schottky and Frenkel pairs, nearly all in halides, and a like calculation of neutral oxygen vacancies was 0.8 eV off."}, "notes": ["Charges from +1 to −3 were calculated, in a supercell of 80 atoms whose images lie 11.2 Å apart. There, at one mean-value k-point, away from Γ, VASP relaxed 24 defect structures with PBEsol, and then, with r²SCAN, the best at each charge that the defect held. A relaxation stops, often at its first step in the second functional, once it is predicted to gain under 4 meV more in the first or 8 meV in the second, and that gain is counted. One that runs out of steps may have up to 50 meV left. The size correction (after Kumagai and Oba) uses a static permittivity of 14.4 to 15.7 by axis.", "Where Ni has a partly filled d or f shell, its levels are less sure, since r²SCAN misplaces such a shell.", "Only the nearest neighbours are listed, so longer bonds may be left out."], "caution": "Some of these results are doubtful; see the notes after them.", "structure": {"cell": {"a": 5.649, "b": 5.61, "c": 9.743, "beta": 125.35}, "sites": [["Sr", "4e", 0.2438, 0.0292, 0.7491], ["Rh", "2a", 0, 0, 0], ["Sb", "2d", 0.5, 0, 0.5], ["O", "4e", 0.1867, 0.2125, 0.464], ["O", "4e", 0.253, 0.7211, 0.464], ["O", "4e", 0.3238, 0.0086, 0.255]], "relaxed_in": "r²SCAN", "starting_structure": "a calculated one from the Alexandria database"}, "values": {"host_band_gap_eV": 2.03, "stable_charges": [0, -1], "further_charges_may_be_stable": true, "transition_levels": [{"charges": "0/-1", "above_valence_band_eV": null, "below_conduction_band_eV": null}], "formation_energy_with_fermi_level_at_valence_band_top_eV": {"0": null, "-1": 0.79}, "formation_energy_with_fermi_level_in_mid_gap_eV": -0.22, "growth_for_these_energies": {"favours_the_defect": "most", "chemical_potentials_from_elements_at_0_K_eV": {"Ni": -0.93, "Rh": -0.41}, "in_equilibrium_with": ["the phases into which the crystal would decompose, in its place", "solid SrRh₂O₄ (structure by analogy)", "solid Sr₆Sb₂O₁₁ (structure by analogy)", "solid Sr₂Sb₂O₇ from the Materials Project", "solid NiO from the Materials Project", "solid Sr₆Rh₅O₁₅ from the Materials Project"]}, "unpaired_electrons": {"-1": 2}}, "ground_state": {"method": "r²SCAN", "program": "our DFT code", "energy_above_hull_meV_per_atom": 19, "magnetic_order": "none"}, "notes_on_the_results": {"notes": ["Aligned by the mean electrostatic potential, HSE06's valence-band top lies 1.05 eV below r²SCAN's, and its conduction-band bottom 0.19 eV above r²SCAN's, whose gap is 0.79 eV with the supercell's settings. These values leave out spin–orbit coupling, which narrows the ground state's gap by 0.04 eV. Unless it is said below, a deep level stays put while those edges move, so its depth changes by that edge's shift.", "The level (0/−1) isn't given: a further hole may well be held like the one before it, but this method can't show how deeply. It isn't known whether the defect can turn positive.", "At a charge of −1, with two unpaired electrons and 83% of the atoms' spin on one Ni, it has 6 O at 2.07 Å, where Rh had 6 O at 2.07 Å.", "These energies put the crystal 19 meV per atom above its competing phases of other formulas, which is within the functional's error, so it is taken as level with them, which narrows the chemical potentials' range or fixes them.", "These numbers aren't settled, and are only for information. With the Fermi level at the valence-band top, the formation energy came out at 4.15 eV at a charge of +1 and 0.67 eV or less at 0. A bound isn't a run's energy, but that of the next charge with a weakly bound carrier added.", "With the Fermi level at the valence-band top, the formation energy is 7.38 eV at a charge of −3. By these runs that charge is never stable, and in a larger cell the defect may not keep it.", "O₂ is taken as no richer than at 1000 K and 1 bar, and all else is at 0 K. With the Fermi level less than 1.24 eV below the conduction-band bottom its energy is below zero, so it would form until it had pushed the Fermi level back.", "The remaining notes are on the crystal's structure and ground state.", "In our tests on compounds of Rh, Ir, Pd, Pt or Au with oxygen or a halogen, so narrow a gap in r²SCAN was typically 45 to 65% narrower than HSE06's, which may itself be too wide."]}, "run_times": {"this_property": ["Our DFT code, r²SCAN single point (20 atoms, 36 k-points): 11 s on 4 vCPUs (Intel Xeon).", "Our DFT code, HSE06 single point with band energies (20 atoms, 75 k-points, bands at 1 k-point): 3.1 min on 16 vCPUs (Intel Xeon).", "Our DFT code, r²SCAN single point with band energies (20 atoms, 80 k-points, bands at 4 k-points): 16 s on 4 vCPUs (Intel Xeon).", "Our DFT code, r²SCAN DFPT Γ-point phonons, permittivity and Born charges with their ground state (20 atoms, 96 k-points, further k-points of its own for the field's response): 2.6 min on 16 vCPUs (Intel Xeon).", "pydefect, finite-size charge corrections, 25 runs: 2 to 4 s each on 4 vCPUs, summing to 64 s.", "Its runs, timed or not, include those on the perfect crystal, and any on an element, but not those behind its hull of competing phases."]}}